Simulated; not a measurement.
{"formula": "La2O2Se", "space_group": "P-3m1", "property": "relaxed structure and formation energy", "method": {"name": "r²SCAN", "program": "dft", "known_error": "On oxides and halides in our tests, it missed measured formation enthalpies by 0.07 eV per atom and volumes by 1% on average. Its competing phases and elements may have used one too. Put on one zero, their energies agreed within 0.13 meV per atom in nine of ten, but about one magnetic run in fifty ended in another state."}, "notes": ["A learned potential took the relaxation's first steps, and DFT finished it. No distortion of lower symmetry was looked for, except any that an order of spins or orbitals brings, so the crystal may be unstable against one.", "The hull is built from a list of measured and predicted phases of these elements, in the same method. Most of those were relaxed by a learned potential and then loosely by DFT, which in a few left the potential's cell as it was.", "The formation energy is relative to double hcp La, O₂ molecules and trigonal Se.", "The gap in r²SCAN is typically 20 to 30% too narrow, by our tests."], "values": {"formation_energy_eV_per_atom": -3.395, "energy_above_hull_meV_per_atom": 0, "cohesive_energy_eV_per_atom": 6.61, "band_gap_eV": 2.76, "gap_is_direct": false, "least_direct_gap_eV": 2.9, "density_g_per_cm3": 6.2, "volume_Å3_per_atom": 20.81, "magnetic_order": "none", "dimensions_of_bonding": 3, "is_polar": false, "nearest_neighbours_Å": {"La–O": 2.4, "La–Se": 3.14}, "neighbours": {"La": "4 O (1 at 2.40 and 3 at 2.45 Å) and 3 Se at 3.14 Å", "O": "4 La (1 at 2.40 and 3 at 2.45 Å)", "Se": "6 La at 3.14 Å"}, "shortest_distances_of_other_pairs_Å": {"La–La": 3.85}, "lowest_mixture_of_other_formulas": [{"formula": "La2O3", "space_group": "P-3m1", "share_of_atoms": 0.5, "formation_energy_eV_per_atom": -3.683, "structure_is_from": "the Materials Project"}, {"formula": "La2OSe2", "space_group": "P2_1/c", "share_of_atoms": 0.5, "formation_energy_eV_per_atom": -2.876, "structure_is_from": "the Materials Project"}], "energy_above_that_mixture_meV_per_atom": -116}, "measured": ["Measured at an unlisted temperature: a = 4.070 Å and c = 7.124 Å (Eick, Acta Crystallographica 13, 161, 1960; COD 2310832). The relaxed volume is 1.8% larger. In the measured cell, the relaxed fractional coordinates put every atom within 0.03 Å of its measured place.", "Measured: volume 20.44 Å³/atom (diffraction)."], "structure": {"cell": {"a": 4.093, "c": 7.172}, "sites": [["La", "2d", "1/3", "2/3", 0.2885], ["O", "2d", "1/3", "2/3", 0.6236], ["Se", "1a", 0, 0, 0]], "relaxed_in": "r²SCAN", "before_relaxation": {"source": "a measured one from the Crystallography Open Database", "space_group": "P-3m1", "cell": {"a": 4.07, "c": 7.124}, "sites": [["La", "2d", "1/3", "2/3", 0.29], ["O", "2d", "1/3", "2/3", 0.62], ["Se", "1a", 0, 0, 0]]}}, "notes_on_the_results": {"notes": ["Through its 4 O and 3 Se, La shares edges with 12 La, and corners with 3 La.", "Another structure of this formula, one built by analogy with a form of La₂O₂Te, in space group I4/mmm, lies 3 meV per atom above the crystal, which counts as a tie, and has nearly the same volume.", "The relaxed crystal is itself among the listed phases, one from the Materials Project, and the Materials Project or the COD lists a sample in its space group.", "No moments survive from a start with parallel spins.", "The band gap is indirect, from A to K. The least direct gap lies at Γ."]}, "run_times": {"relaxation_and_ground_state": ["r²SCAN single point, 2 runs (5 atoms): 7 s (144 k-points, spin-polarised) and 7 s (450 k-points) on 4 vCPUs (AMD EPYC).", "r²SCAN relaxation (5 atoms, 144 k-points, 6 steps): 10 s on 4 vCPUs (AMD EPYC).", "r²SCAN single point with band energies, 2 runs (5 atoms, 144 k-points): 5 s (bands at 9 k-points) and 9 s (bands at 70 k-points) on 4 vCPUs (AMD EPYC).", "Together these used 2.5 vCPU-minutes."]}}